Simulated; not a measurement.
{"formula": "MgCd3O4", "space_group": "Pmmm", "property": "band gap under pressure", "method": {"name": "r²SCAN, from cells of slightly less and more volume with the shape and atoms relaxed, at 0 K", "program": "dft", "known_error": "In our tests of r²SCAN on nine mostly stiff crystals without moments, the gap's dE/d ln V was on average 1.0 eV from the measured one and its dE/dP 7 meV per GPa, though a soft crystal's error per GPa can be many times that."}, "notes": ["The remaining notes are on the crystal's structure and ground state.", "The gap of an oxide of Zn, Cd, In or tetravalent Sn in r²SCAN is often half the real one."], "structure": {"cell": {"a": 3.233, "b": 4.614, "c": 6.56}, "sites": [["Mg", "1a", 0, 0, 0], ["Cd", "1c", 0, 0, 0.5], ["Cd", "2t", 0.5, 0.5, 0.2448], ["O", "1e", 0, 0.5, 0], ["O", "1g", 0, 0.5, 0.5], ["O", "2s", 0.5, 0, 0.2247]], "relaxed_in": "r²SCAN", "starting_structure": "a calculated one from the Open Quantum Materials Database"}, "values": {"gap_slope_with_pressure_meV_per_GPa": 13.2, "gap_slope_with_log_volume_eV": -2.0, "least_direct_gap_slope_with_log_volume_eV": -2.15, "hydrostatic_bulk_modulus_GPa": 151}, "ground_state": {"method": "r²SCAN", "program": "dft", "energy_above_hull_meV_per_atom": 66, "band_gap_eV": 0.48, "magnetic_order": "none"}, "notes_on_the_results": {"notes": ["With 2% less and more volume (steps of 0.02 in ln V), and the shape and atoms relaxed, the pressure changes by +3.16 and −2.88 GPa, which is a bulk modulus of 151 GPa. Each 1% of volume changes a by 0.35%, b by 0.34% and c by 0.31%.", "The r²SCAN gap changes by +40 meV when squeezed and by −40 meV when stretched, so dE/d ln V is −2.00 eV and dE/dP is 13.2 meV per GPa.", "The least direct gap changes by +43 meV when squeezed and by −43 meV when stretched, so its dE/d ln V is −2.15 eV and its dE/dP is 14.2 meV per GPa."]}, "run_times": {"this_property": ["r²SCAN relaxation in a fixed cell, 6 runs (8 atoms, 360 k-points): from 6 s (1 step) to 10 s (4 steps) on 16 vCPUs (AMD EPYC), summing to 49 s.", "r²SCAN single point with band energies, 3 runs (8 atoms): from 10 s (240 k-points, bands at 70 k-points) to 11 s (210 k-points, bands at 70 k-points) on 4 vCPUs (AMD EPYC), summing to 32 s.", "Together these used 15 vCPU-minutes."]}}